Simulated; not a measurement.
{"formula": "C5H5N3O4", "space_group": "P2_1/c", "property": "orbital make-up of the electronic states", "method": {"name": "r²SCAN+rVV10, with Löwdin's projections of the states", "program": "our DFT code", "known_error": "In our tests on 61 crystals, our DFT code and VASP agreed within 0.05 eV on a centre and 1 point on a share nine times in ten, but another choice of orbitals often changes a share by 10 to 60% of itself, and typically moves a centre by 0.1 eV, or by 0.3 for an early metal's d and 0.7 for a metal's p."}, "notes": ["Our DFT code projects the states on free atoms' orbitals, made orthogonal by Löwdin's method, and our own script averages over energy, so counts and shares are approximate.", "A shell's centre is the mean energy of the middle 80% of its filled states, over all its element's atoms, and its marks are the means around their 10% and 90% points. Its count includes its share of the bonds, so a formally empty shell has one too.", "What a shell has below the lowest energy that is counted, as in the 2s bands of N, O and F, is left out, so its count can be short.", "Energies are from the valence-band top, and states are counted down to −12 eV. A shell may have gaps between its marks, so its centre is a mean and needn't be a level. Weight in a distant band can pull a mark far out, and the centre too.", "The shares of the highest filled and the lowest empty state are means over any states that are degenerate with them. Those within 0.3 eV can differ, since a flatter band nearby can outweigh that state.", "The rest of the states lies in shells that aren't named, such as most elements' outer s, or in no orbital, as between the atoms.", "The remaining notes are on the crystal's structure and ground state.", "In a crystal of molecules, the gap in r²SCAN+rVV10 was typically 35 to 45% narrower than by G₀W₀ in our tests."], "caution": "The crystal's structure or ground state is in some doubt; see the notes after the results.", "structure": {"cell": {"a": 5.016, "b": 10.805, "c": 11.433, "beta": 97.72}, "sites": [["C", "4e", -0.0095, 0.0548, 0.327], ["C", "4e", 0.2121, 0.5358, 0.3776], ["C", "4e", 0.1804, 0.1697, 0.1701], ["C", "4e", 0.3736, 0.1849, 0.378], ["C", "4e", 0.3769, 0.219, 0.2631], ["H", "4e", 0.1275, 0.0447, 0.9166], ["H", "4e", 0.2704, 0.6044, 0.4456], ["H", "4e", 0.1894, 0.0816, 0.4945], ["H", "4e", 0.3835, 0.5078, 0.3353], ["H", "4e", 0.5174, 0.2195, 0.4491], ["O", "4e", 0.1767, 0.0157, 0.6408], ["O", "4e", 0.1664, 0.1896, 0.0648], ["O", "4e", 0.272, 0.6517, 0.6754], ["O", "4e", 0.3773, 0.6789, 0.8633], ["N", "4e", -0.0106, 0.0908, 0.2118], ["N", "4e", 0.1912, 0.1057, 0.4074], ["N", "4e", 0.4135, 0.6989, 0.7609]], "relaxed_in": "r²SCAN+rVV10", "starting_structure": "a measured one from the Crystallography Open Database"}, "values": {"filled_shells": {"C 2p": {"electrons_per_atom": 2.4, "centre_eV": -5.2, "lower_mark_eV": -9.4, "upper_mark_eV": -1.4}, "H 1s": {"electrons_per_atom": 0.6, "centre_eV": -5.32, "lower_mark_eV": -9.6, "upper_mark_eV": -2.5}, "O 2p": {"electrons_per_atom": 4.5, "centre_eV": -2.72, "lower_mark_eV": -7.2, "upper_mark_eV": -0.3}, "N 2p": {"electrons_per_atom": 2.9, "centre_eV": -5.83, "lower_mark_eV": -9.9, "upper_mark_eV": -0.6}}, "shares_within_0.3_eV_of_the_valence_band_top_percent": {"O 2p": 65, "C 2p": 19, "N 2p": 13, "H 1s": 1, "the rest": 2}, "shares_within_0.3_eV_of_the_conduction_band_bottom_percent": {"O 2p": 42, "N 2p": 30, "C 2p": 25, "the rest": 3}, "shares_of_the_highest_filled_state_percent": {"O 2p": 40, "C 2p": 36, "N 2p": 21, "H 1s": 2, "the rest": 1}, "shares_of_the_lowest_empty_state_percent": {"O 2p": 42, "N 2p": 30, "C 2p": 25, "the rest": 3}}, "ground_state": {"method": "r²SCAN+rVV10", "program": "our DFT code", "energy_above_hull_meV_per_atom": 341, "magnetic_order": "none"}, "notes_on_the_results": {"notes": ["The remaining notes are on the crystal's structure and ground state.", "The crystal's relaxation moved far from the starting structure.", "Its volume ends 9% smaller and its cell's a ends 13% shorter than in the measured structure from which it began. The calculation leaves out thermal and zero-point expansion."]}, "run_times": {"this_property": ["Our DFT code, r²SCAN+rVV10 single point with density of states (68 atoms, 45 k-points, 275-point k-mesh for the density of states): 2.6 min on 16 vCPUs (Intel Xeon)."]}}